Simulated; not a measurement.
{"formula": "BaCu2V2O8", "space_group": "I-42d", "property": "magnetic ordering temperature, exchange couplings and magnons", "method": {"name": "r²SCAN+U (U = 3 eV on Cu and 1 eV on V) fit to collinear orders' energies, with a classical Monte Carlo", "program": "The DFT code and UppASD 6.0.2", "known_error": "Our tests had too few crystals with such spins to give its error."}, "notes": ["These values belong to the calculated collinear order, which may well not be the real one, and another order would have others.", "The couplings are from the energies of collinear orders, with the relaxed crystal held. 13 runs were made, in cells of up to 104 atoms. The k-meshes have 8 to 27 points.", "Without a U, this fit gave KCuF₃ five times its measured temperature, so with spins on Cu its temperatures may be far too high.", "The Curie–Weiss temperature is much rougher than an ordering temperature, and can have the wrong sign where couplings compete.", "A coupling's neighbours are the number of such pairs that an atom of its first site has, on average.", "With the same couplings, quantum spins S would have mean-field and Curie–Weiss temperatures (S + 1)/S times as large as these classical ones.", "With a U the couplings and magnons may still be too strong. Classical spins order too low, which can hide that in the temperature.", "The remaining notes are on the crystal's structure and ground state.", "In our tests on ten oxides and oxychlorides of divalent Cu, the gap in r²SCAN with a U missed measured ones by 0.4 eV on average, and was from 1.0 too narrow to 0.4 too wide.", "r²SCAN+U can choose the wrong magnetic order, or give one to a crystal that really has none."], "caution": "Some of these results are doubtful; see the notes after them.", "values": {"neel_temperature_K": null, "mean_field_temperature_K": 64, "curie_weiss_temperature_K": -36, "model_keeps_the_order": true, "magnon_bandwidth_meV": 31, "mean_spins_with_what_they_induce_μB": {"Cu": 1.0}, "chief_couplings": [{"pair": "Cu–Cu", "distance_Å": 2.86, "neighbours": 1, "spins": "parallel", "J_meV": 3.4}, {"pair": "Cu–Cu", "distance_Å": 3.04, "neighbours": 1, "spins": "opposed", "J_meV": -13.2}, {"pair": "Cu–Cu", "distance_Å": 5.07, "neighbours": 2, "spins": "opposed", "J_meV": 0.02}, {"pair": "Cu–Cu", "distance_Å": 5.19, "neighbours": 2, "spins": "half opposed", "J_meV": 0.25}, {"pair": "Cu–Cu", "distance_Å": 5.83, "neighbours": 2, "spins": "half opposed", "J_meV": 0.1}, {"pair": "Cu–Cu", "distance_Å": 5.97, "neighbours": 2, "spins": "half opposed", "J_meV": -0.09}]}, "structure": {"cell": {"a": 12.819, "c": 8.121}, "sites": [["Ba", "4a", 0, 0, 0], ["Ba", "4b", 0, 0, 0.5], ["Cu", "16e", 0.1583, 0.1755, 0.2564], ["V", "8d", 0.4461, 0.25, 0.125], ["V", "8d", 0.9028, 0.25, 0.125], ["O", "16e", 0.0199, 0.6628, 0.0322], ["O", "16e", 0.0226, 0.6599, 0.5246], ["O", "16e", 0.1304, 0.1825, 0.4895], ["O", "16e", 0.172, 0.677, 0.268]], "relaxed_in": "r²SCAN+U (U = 3 eV on Cu and 1 eV on V)", "starting_structure": "a measured one from the Crystallography Open Database"}, "ground_state": {"method": "r²SCAN+U", "program": "dft", "energy_above_hull_meV_per_atom": 0, "magnetic_order": "antiferromagnetic"}, "notes_on_the_results": {"notes": ["They are fitted to E = −Σ J e·e over pairs of unit vectors, so a positive J favours parallel spins. There are 7 couplings, out to 6.1 Å, which take in those of longer bonds. Of the couplings, 1 is too small to tell from none, and taken as none. The fit misses the energies by 0.02 meV per spin, where those energies span 17 meV per spin.", "All of one atom's couplings add up to: Cu +16.5 meV. In such a sum each counts as positive where it favours this order. In the model, parallel spins lie 13 meV per spin above this order, with the structure held.", "This order isn't quite stable in the model, but cooling it in UppASD finds nothing that is lower by a thousandth of its energy.", "In a classical Monte Carlo (UppASD) it orders at 1.3 K, against 64 K in mean field. Its couplings of over a twentieth of the strongest join the spins only into chains. The Monte Carlo's figure then rests on what little holds the order together, and on the shape of the sample that was simulated, so it isn't given as a value. Whether and where the real crystal orders would also depend on quantum fluctuations and on the anisotropy, which is left out.", "The magnons are from linear spin-wave theory without anisotropy, and a softer mode lies below the long waves, so no speed is given for them."]}, "run_times": {"this_property": ["r²SCAN+U single point, 13 runs (spin-polarised): from 38 s (52 atoms, 3×3×3 k-mesh) to 2.7 min (104 atoms, 8 k-points) on 16 vCPUs (AMD EPYC), summing to 20 min.", "UppASD, classical Heisenberg Monte Carlo temperature scan with the model's ground state and spin waves (8 spins and 40 couplings per cell, supercells of some thousands of spins): 33 s on 16 vCPUs (Intel Xeon).", "Together these used 5.4 vCPU-hours."]}}